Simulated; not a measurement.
{"formula": "KCaBiBr6", "space_group": "P-31c", "property": "Bader charges", "method": {"name": "r²SCAN+rVV10, with Bader's analysis of the density", "program": "our DFT code", "known_error": "In our tests on over 100 crystals, our DFT code's and VASP's mean charges of an element differed by 0.01 e in the median, and by about 0.3 e at most, in perchlorates, where our DFT code's match a calculation with all the electrons."}, "notes": ["A Bader charge is not an oxidation state: in a salt it's usually smaller, and in an alloy it also counts how the atoms share the space.", "Our own script averages the atoms' charges, and gives any maximum of the density on a bond between two like atoms of a non-metal or metalloid to those atoms.", "The values leave out spin–orbit coupling.", "The remaining notes are on the crystal's structure and ground state.", "Without spin–orbit coupling, the gap in r²SCAN+rVV10 of a compound of Pb, Bi or Po can be far wider than the real one, as it is in PbTe and Bi₂Te₃.", "With spin–orbit coupling a gap in r²SCAN+rVV10 is usually too narrow, so it needn't be nearer the real one than the gap without."], "structure": {"cell": {"a": 7.405, "c": 13.675}, "sites": [["K", "2b", 0, 0, 0], ["Ca", "2c", "1/3", "2/3", 0.25], ["Bi", "2d", "2/3", "1/3", 0.25], ["Br", "12i", 0.0017, 0.3671, 0.6293]], "relaxed_in": "r²SCAN+rVV10", "starting_structure": "a calculated one from the Alexandria database"}, "values": {"mean_charges_e": {"K": 0.86, "Ca": 1.56, "Bi": 1.55, "Br": -0.66}, "mean_basin_volumes_Å3": {"K": 22.3, "Ca": 13.7, "Bi": 21.9, "Br": 43.2}}, "ground_state": {"method": "r²SCAN+rVV10", "program": "our DFT code", "energy_above_hull_meV_per_atom": 13, "magnetic_order": "none"}, "notes_on_the_results": {"notes": ["The basins leave out 2% of the cell, where the density is under 0.001 electrons per bohr³."]}, "run_times": {"this_property": ["Our DFT code, r²SCAN+rVV10 single point with Bader charges (18 atoms, 75 k-points): 11 s on 16 vCPUs (Intel Xeon)."]}}